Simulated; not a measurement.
{"formula": "TlOs(PO4)2", "space_group": "P-3", "property": "band gap", "method": {"name": "HSE06, without phonons or spin–orbit coupling", "program": "dft", "known_error": "In our one test on a magnet of a 4d or 5d metal HSE06's gap was about 2 eV wider than the measured one, and in 44 magnetic insulators of 3d metals it missed by 0.7 eV on average."}, "notes": ["Whether the gap is direct is judged in the zone of the magnetic cell, which is twice as large as the crystal's primitive cell and folds its bands.", "Spin–orbit coupling, which is left out, may change this gap.", "The remaining notes are on the crystal's structure and ground state.", "The magnetic orders were compared without spin–orbit coupling, which is strong on Os, and can change which is lowest.", "r²SCAN can choose the wrong magnetic order, or give one to a crystal that really has none."], "caution": "The crystal's structure or ground state is in some doubt; see the notes after the results.", "structure": {"cell": {"a": 4.823, "c": 8.65}, "sites": [["Tl", "1a", 0, 0, 0], ["Os", "1b", 0, 0, 0.5], ["P", "2d", "1/3", "2/3", 0.3009], ["O", "2d", "1/3", "2/3", 0.1294], ["O", "6g", 0.0544, 0.3487, 0.3678]], "relaxed_in": "r²SCAN", "starting_structure": "a calculated one, made by putting other elements into a structure from the Materials Project or the Crystallography Open Database and relaxing it with the learned potential PET-OMat"}, "values": {"band_gap_eV": 2.23, "gap_type": "indirect", "least_direct_gap_eV": 2.33, "band_gap_with_spin_orbit_eV": null}, "ground_state": {"method": "r²SCAN", "program": "dft", "energy_above_hull_meV_per_atom": 6, "band_gap_eV": 1.09, "band_gap_with_spin_orbit_eV": 0.94, "magnetic_order": "antiferromagnetic"}, "notes_on_the_results": {"notes": ["HSE06 with spin–orbit coupling isn't set up here for magnets. The change that the coupling makes in r²SCAN would leave a gap of 2.09 eV, but what it does to this partly filled shell there needn't hold in HSE06.", "The remaining notes are on the crystal's structure and ground state.", "A non-collinear magnetic order, of which none was calculated, is likely to be lower.", "In its magnetic order, a distortion shifts atoms by up to 0.01 Å, which is averaged out in the structure that is given."]}, "run_times": {"this_property": ["HSE06 single point with band energies (24 atoms, 40 k-points, bands at 6 k-points, spin-polarised): 61 s on 32 vCPUs (AMD EPYC)."]}}